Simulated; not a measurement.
{"formula": "BaTi4O9", "space_group": "Pmmn", "property": "point defect", "of": {"defect": "interstitial H"}, "method": {"name": "r²SCAN supercell at one k-point, searched from several starting structures in PBEsol, corrected for its size, and set against HSE06's band edges, with the energies of the states that are stable or nearly so from a larger supercell of 224 atoms", "program": "VASP 6.6.1, with our DFT code for the band edges and the permittivity, and pydefect 0.10.1 for the correction", "known_error": "This sort of defect wasn't checked systematically, but donors' levels deeper than 0.1 eV were 0.4 eV from measured ones on average, and anion vacancies' 0.6 eV; formation energies were 0.5 eV off for Schottky and Frenkel pairs, nearly all in halides, and a like calculation of neutral oxygen vacancies was 0.8 eV off; those tests had no larger supercell."}, "notes": ["Charges from +1 to −1 were calculated, in a supercell of 112 atoms whose images lie 9.9 Å apart. There, at one mean-value k-point, away from Γ, VASP relaxed 25 defect structures with PBEsol, and then, with r²SCAN, the best at each charge that the defect held. A relaxation stops, often at its first step in the second functional, once it is predicted to gain under 4 meV more in the first or 8 meV in the second, and that gain is counted. One that runs out of steps may have up to 50 meV left. The size correction (after Kumagai and Oba) uses a static permittivity of 37 to 57 by axis.", "The remaining notes are on the crystal's structure and ground state.", "In a wide-gap oxide of Ti, V, Nb, Ta, Mo or W, the gap in r²SCAN is typically 0 to 15% below the measured edge of absorption, by our tests."], "caution": "Some of these results are doubtful; see the notes after them.", "structure": {"origin_choice": 2, "cell": {"a": 3.786, "b": 14.571, "c": 6.323}, "sites": [["Ba", "2a", 0.25, 0.25, 0.2118], ["Ti", "4e", 0.25, 0.538, 0.695], ["Ti", "4e", 0.25, 0.6284, 0.248], ["O", "2b", 0.25, 0.75, 0.1604], ["O", "4e", 0.25, 0.0104, 0.3485], ["O", "4e", 0.25, 0.0994, 0.7593], ["O", "4e", 0.25, 0.5956, 0.938], ["O", "4e", 0.25, 0.6511, 0.5431]], "relaxed_in": "r²SCAN", "starting_structure": "a calculated one from the Materials Project"}, "values": {"host_band_gap_eV": 4.43, "stable_charges": [1, 0, -1], "transition_levels": [{"charges": "+1/0", "above_valence_band_eV": 3.86, "below_conduction_band_eV": 0.57, "kind": "electron localised at the defect"}, {"charges": "0/-1", "above_valence_band_eV": 4.0, "below_conduction_band_eV": 0.43}], "formation_energy_with_fermi_level_at_valence_band_top_eV": {"+1": -2.3, "0": 1.56, "-1": 5.56}, "formation_energy_with_fermi_level_in_mid_gap_eV": -0.08, "growth_for_these_energies": {"favours_the_defect": "most", "chemical_potentials_from_elements_at_0_K_eV": {"H": -0.71}, "in_equilibrium_with": ["H₂ gas at 1000 K and 1 bar"]}, "unpaired_electrons": {"+1": 0, "0": 1, "-1": 0}, "capture_of_a_carrier": {"charge_before": 0, "captures": "hole", "zero_phonon_line_eV": 3.86, "relaxation_energy_eV": 0.79, "mean_phonon_energy_meV": 87, "huang_rhys_factor": 9.1, "classical_barrier_to_nonradiative_capture_eV": 2.95, "emission_peak_if_radiative_eV": 3.06, "emission_width_at_300_K_eV": 0.64}}, "ground_state": {"method": "r²SCAN", "program": "our DFT code", "energy_above_hull_meV_per_atom": 9, "magnetic_order": "none"}, "notes_on_the_results": {"notes": ["Aligned by the mean electrostatic potential, HSE06's valence-band top lies 0.67 eV below r²SCAN's, and its conduction-band bottom 0.55 eV above r²SCAN's, whose gap is 3.21 eV with the supercell's settings. Unless it is said below, a deep level stays put while those edges move, so its depth changes by that edge's shift.", "With r²SCAN, VASP also relaxed the states that are stable or nearly so in a larger supercell, of 224 atoms whose images lie 14.7 Å apart, and corrected them likewise. That changed their energies by 0.00 eV at +1, +0.01 eV at 0 with the electron trapped and +0.04 eV at −1. The results include those changes, while the structures, the relaxation that follows a capture and any other state's energy are the first cell's. Counting from the valence-band top, the first cell alone gave (+1/0) at 3.85 eV; (0/−1) at 3.98 eV.", "At the level (+1/0) the electron is localised on a single Ti (one with 6 O neighbours). Its energy is taken from the orbital that it fills, in the distorted cell with that orbital empty, since r²SCAN would spread it out, and moves with the conduction-band bottom from r²SCAN to HSE06.", "At a charge of +1, it has 1 O at 0.99 Å. At a charge of −1, it has 2 Ti at 1.91 Å and 1 O at 2.13 Å, and one O atom has moved 1.0 Å away from it. At a charge of 0 the defect has the localised electron. 81% of its orbital is on one Ti. The Ti's 6 bonds to O, of 1.85 to 2.07 Å, lengthen by between 0.00 and 0.09 Å. Farther out, one H at 2.26 Å moves most, by 0.64 Å.", "At a charge of 0 the defect can capture a hole from the valence-band top, which frees 3.86 eV. The atoms then move, by 2.4 amu^½ Å in mass-weighted distance, and give 0.79 eV to phonons, so the emission peaks at 3.06 eV. Of that relaxation, 0.28 eV is the correction for the cell's size, mostly for the ions' polarisation beyond it. The motion and its forces are only those within the cell. By the forces that set off that motion, the phonons' mean energy is 87 meV, and so the Huang–Rhys factor is 9.1. That makes the band 0.62 eV wide at half its height in the cold, and 0.64 eV at 300 K. The two states' parabolas cross 3.0 eV up, which is the classical barrier to capture without light. Any error in HSE06's gap passes into these energies. Stiff modes rule the phonons' mean energy, so the Huang–Rhys factor is a lower bound. The hole is taken from its band's edge, though by this method it first traps itself in this crystal, by 0.71 eV, which would lower the zero-phonon line by as much. In our tests in GaN, this method's emission peaks were 0.15 to 0.9 eV too low.", "By this method an electron also traps itself in the perfect crystal, by 0.24 eV, so no more than the rest of its depth binds it to the defect.", "H₂ is taken as no richer than at 1000 K and 1 bar, and all else is at 0 K. Steam and hydrogen's other gaseous compounds are counted only as solids at 0 K, so in a crystal that hydrogen reduces easily the true formation energy is higher. With the Fermi level less than 2.30 eV above the valence-band top its energy is below zero, so it would form until it had pushed the Fermi level back.", "The charge 0 is stable by only 0.07 eV, which is within this method's error, so it may not be stable at all. Only its likeliest places were calculated, so a lower one may have been missed. Only the nearest neighbours are listed, so longer bonds may be left out. In such a compound of Ti, HSE06's gap may be too wide as well as too narrow, and the levels' depths err with it. The edges' error also passes into the formation energies of charged states, and of those with a shallow or localised carrier."]}, "run_times": {"this_property": ["Our DFT code, r²SCAN single point (28 atoms, 24 k-points): 21 s on 4 vCPUs (AMD EPYC).", "Our DFT code, HSE06 single point with band energies (28 atoms, 18 k-points, bands at 8 k-points): 3.5 min on 16 vCPUs (AMD EPYC).", "Our DFT code, r²SCAN single point with band energies (28 atoms, 64 k-points, bands at 4 k-points): 36 s on 4 vCPUs (AMD EPYC).", "Our DFT code, r²SCAN DFPT Γ-point phonons, permittivity and Born charges with their ground state (28 atoms, 24 k-points, further k-points of its own for the field's response): 1.8 min on 16 vCPUs (Intel Xeon).", "pydefect, finite-size charge corrections, 33 runs: 2 to 9 s each on 4 vCPUs, summing to 1.8 min.", "Its runs, timed or not, include those on the perfect crystal, and any on an element, but not those behind its hull of competing phases."]}}